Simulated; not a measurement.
{"formula": "Ba3In2PuO9", "space_group": "P-3m1", "property": "refractive index and optical absorption", "method": {"name": "r²SCAN by independent particles, moved to HSE06's gap, without excitons, local fields, phonons or spin–orbit coupling", "program": "dft", "known_error": "We have no test on magnets, and in our tests on 54 other crystals with direct gaps over 1.2 eV, it missed the refractive index measured below the gap by 3% on average."}, "notes": ["Spin–orbit coupling, which is left out, splits a partly filled f shell, and may change the gap and this spectrum markedly.", "The onsets share the error of HSE06's gap. We have no test on such magnets, and in our tests on four magnetic dioxides of actinides HSE06 missed the measured gap by 0.3 eV on average.", "The remaining notes are on the crystal's structure and ground state.", "A partly filled 5f shell has several states in r²SCAN, and a calculation can end in one that is up to 0.1 eV per atom above the lowest, with another gap and another ranking of the magnetic orders.", "r²SCAN puts the filled 5f levels of plutonium too high and the empty ones too low, so the real gap may be much wider than r²SCAN's, as it was by 1.5 to 2 eV in our tests of three dioxides.", "With spin–orbit coupling a gap in r²SCAN is usually too narrow, so it needn't be nearer the real one than the gap without.", "r²SCAN can choose the wrong magnetic order, or give one to a crystal that really has none."], "caution": "Some of these results are doubtful; see the notes after them.", "values": {"refractive_index_at_long_wavelengths": 2.1, "electronic_permittivity": 4.42, "refractive_index_at_589_nm": 2.19, "refractive_index_at_589_nm_by_polarisation": {"across c": 2.18, "along c": 2.19}, "birefringence_at_long_wavelengths": 0.012, "birefringence_at_589_nm": 0.012, "abbe_number": null, "onset_of_direct_absorption_at_1_per_μm_eV": 2.5, "onset_above_band_gap_eV": 0.15, "onset_of_direct_absorption_at_10_per_μm_eV": 3.83, "direct_absorption_at_589_nm_per_μm": 0, "efficiency_of_an_ideal_solar_cell_0.5_μm_thick_by_direct_absorption_percent": 5.7}, "structure": {"cell": {"a": 5.99, "c": 7.39}, "sites": [["Ba", "1a", 0, 0, 0], ["Ba", "2d", "1/3", "2/3", 0.3063], ["In", "2d", "1/3", "2/3", 0.8391], ["Pu", "1b", 0, 0, 0.5], ["O", "3e", 0.5, 0, 0], ["O", "6i", 0.1619, 0.8381, 0.6616]], "relaxed_in": "r²SCAN", "starting_structure": "a calculated one from the Alexandria database"}, "ground_state": {"method": "r²SCAN", "program": "dft", "energy_above_hull_meV_per_atom": 0, "magnetic_order": "antiferromagnetic"}, "notes_on_the_results": {"notes": ["Every transition is moved up by 1.53 eV, which makes the least direct gap 2.43 eV, as in HSE06. The band gap in HSE06 is 2.35 eV, and without phonons nothing is absorbed between the two.", "The transition across r²SCAN's least direct gap is forbidden or nearly so: its Kane energy 2|p|²/m is under 0.01 eV. The first transition at that point whose mean Kane energy is 1 eV or more lies 3.05 eV higher.", "Some polarisation reaches 1 per μm at 2.48 eV, but from 2.58 to 2.89 eV none does, and only at 3.04 eV do they all. By axis, it is first reached at 2.49 eV across c and 3.02 eV along c. In between, the strongest absorption falls back to 0.00 per μm, at 2.68 eV.", "Up to 9 eV, the mean ε₂, smoothed by 0.1 eV, has peaks of 2.5 at 4.1 eV, 2.6 at 4.8 eV and 3.4 at 6.1 eV.", "The mean index rises by 0.0435 from 656 to 486 nm, for an Abbe number of 27.3, which doesn't count, since the crystal absorbs at or near those wavelengths.", "Sunlight (AM1.5G) offers 8.3 mA/cm² above the band gap of 2.35 eV, of which a film 500 nm thick on a mirror, with no reflection at its front, absorbs 3.1 by direct transitions. With only the radiative loss of a perfect absorber with that gap, a film's efficiency would be 5.7%. That is as uncertain as the absorption near the edge.", "The shift exceeds the gap that it corrects, so the strength of the absorption near the edge is uncertain. Where that absorption is strong, the index is uncertain too, even at long wavelengths. In a magnet one shift for all transitions is crude, and those within an ion's own shell, which colour many such crystals, are missing. With Pu, spin–orbit coupling could lower the edge by anything from almost nothing to about 1.2 eV, and no value from this spectrum is corrected for that. If p, d or f levels of Pu form a band edge, spin–orbit coupling mixes them, which can brighten a weak or forbidden transition, though not one that parity forbids, and can shrink the spread between polarisations. r²SCAN misplaces the f levels of Pu, so the transitions from or to them are unreliable.", "The order of its spins splits polarisations that the given structure makes alike, so the spread of the onsets is unsure, and the birefringence may owe something to that order.", "A weaker band lies below the main absorption, and the onset at 1 per μm may be either's.", "The remaining notes are on the crystal's structure and ground state.", "The ground state's moments on plutonium are the spins alone, without the orbital moments that spin–orbit coupling brings. The real moments on plutonium, and their order, may be quite different, or they may vanish."]}, "run_times": {"this_property": ["HSE06 single point with band energies, 2 runs (30 atoms, 18 k-points, bands at 7 k-points, spin-polarised): 51 to 75 min each on 16 vCPUs (Intel Xeon).", "PBEsol+U single point, 2 runs (30 atoms, 8 k-points, spin-polarised): 57 s to 1.7 min each on 4 vCPUs (Intel Xeon).", "PBEsol+U search for the lowest filling of the orbitals (30 atoms, 8 k-points, spin-polarised, light settings): 13 min on 4 vCPUs (Intel Xeon).", "r²SCAN single point with independent-particle optics, 2 runs (30 atoms, 120 k-points, spin-polarised): 6.5 min (1 k-point for the optics, 94 empty bands) and 2.3 h (150 empty bands, k·p interpolation between the k-points) on 16 vCPUs (Intel Xeon).", "Together these used 73 vCPU-hours."]}}